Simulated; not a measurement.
{"formula": "Ba3SiO5", "space_group": "I4/mcm", "property": "barrier to an ion's migration", "of": {"ion": "Ba", "charge": 2, "mechanism": "vacancy", "path": "the easiest"}, "method": {"name": "r²SCAN in a supercell, on paths from nudged elastic bands in the learned potential PET-MAD", "program": "The DFT code, with UPET 0.3.1 and ASE 3.30 for the paths", "known_error": "For doubly charged ions in crystals without moments we have compared only four barriers with measurements, which plain r²SCAN missed by 0.1 to 0.3 eV, three of them too low."}, "notes": ["The barrier is the least energy, above the lowest form of one isolated vacancy, at which the hops that were found join into an endless path. The energy to make the vacancy, its binding to other defects, and zero-point motion are left out.", "The supercell has 72 atoms and repeats every 10.3 Å, with the crystal's lattice held. The vacancy is made by removing Ba²⁺, against a uniform background charge, so no polaron goes with it.", "The potential's own values and the size corrections come from structures that the learned potential PET-MAD relaxed and DFT didn't. The potential was trained on r²SCAN, and has no notion of charge.", "Each energy has its own size correction, for the strain between the defect and its periodic copies, which the potential finds in a cell of 288 atoms. By a sum over point charges, the charge's interaction with its copies makes the barrier too high by about 0.6 eV divided by the static permittivity, which wasn't calculated.", "An element's sites are numbered in the order in which the structure lists them.", "Fixed settings of the search for hops, unless a run says otherwise: BFGS relaxes the defect's forms to 0.015 eV/Å or for 150 steps, whichever comes first. A band starts with 5 to 9 images between its ends, and has springs of 1 eV/Å² and the improved tangent. FIRE moves it to 0.3 eV/Å or for 25 steps, and then, with its top image climbing and looser limits for the others, to 0.04 eV/Å or for 80 steps. A band that passes a resting place is split there. A top image that hasn't settled is then moved on its own, by BFGS. A hop is given up if its ends relax to other places, if over 0.12 eV/Å is left on its top image, or if an atom jumps over 2.2 Å between images. In a larger cell BFGS relaxes each form and saddle to 0.01 eV/Å or for 110 steps, with a saddle kept from moving along its band. Any band still running 120 minutes into the search is stopped, and so is any relaxation at 180 minutes.", "Fixed settings of DFT's correction of a hop: it takes up to 10 quasi-Newton steps, which start from the potential's force constants and move no atom over 0.2 Å. They end once the next is predicted to change the energy by under 0.02 eV, or 0.06 after the last that is allowed, and that change is added. A saddle whose first forces reach 0.15 eV/Å (rms) is also tested by a step off it, if any step is left.", "The remaining notes are on the crystal's structure and ground state.", "The gap in r²SCAN is typically 20 to 30% too narrow, by our tests."], "caution": "Some of these results are doubtful; see the notes after them.", "structure": {"cell": {"a": 7.299, "c": 11.274}, "sites": [["Ba", "4a", 0, 0, 0.25], ["Ba", "8h", 0.1825, 0.6825, 0], ["Si", "4b", 0, 0.5, 0.25], ["O", "4c", 0, 0, 0], ["O", "16l", 0.1272, 0.6272, 0.3373]], "relaxed_in": "r²SCAN", "starting_structure": "a measured one from the Crystallography Open Database"}, "values": {"barrier_eV": 1.35, "path_crosses_the_crystal": "in all three directions", "hops_calculated_in_DFT": [{"between": "Ba2 and Ba1", "length_Å": 3.88, "saddle_above_the_lowest_form_eV": 1.35}, {"between": "Ba2 and Ba2", "length_Å": 3.78, "direction": "in the ab plane", "saddle_above_the_lowest_form_eV": 1.61}], "neighbours_of_the_moving_ion": {"at_the_limiting_saddle": "3 O at 2.35 to 2.62 Å, 1 more O at 2.77 Å and 1 Si at 3.06 Å", "nearest_other_atom_there": "O at 3.45 Å", "nearest_O_there_had_they_not_moved": "2.02 to 2.22 Å", "nearest_O_when_it_is_on_its_lattice_site": "10 at 2.82 to 3.04 Å"}, "size_correction_in_the_barrier_eV": -0.01, "by_the_learned_potential_alone": {"barrier_eV": 1.42, "energies_along_the_limiting_hop_without_size_correction_eV": [0.0, 0.13, 0.53, 1.13, 1.43, 1.18, 0.69, 0.31, 0.2], "limiting_hop_bows_by_Å": 0.2}}, "ground_state": {"method": "r²SCAN", "program": "dft", "energy_above_hull_meV_per_atom": 0, "magnetic_order": "none"}, "notes_on_the_results": {"notes": ["As the potential relaxes it, without DFT, the vacancy is lowest at Ba2. It is 0.21 eV higher at Ba1.", "For the vacancy, DFT's energy is that of a structure which the potential relaxed and DFT didn't, since DFT's forces on it were already small.", "On the potential's vacancy and saddle, r²SCAN found forces of 0.07 eV/Å (rms). Relaxing the saddle in r²SCAN moved atoms by up to 0.05 Å. That took 1 step for the saddle.", "In the supercell the potential has 1.43 eV for the saddle that limits its own easiest path, and on the same structures, with no atom moved, a second potential, PET-OMat, has 1.60 eV.", "The search follows a limited number of forms and hops, and can miss a lower path. Of 5 candidate hops, 2 were followed to a saddle."]}, "run_times": {"this_property": ["The learned potential PET-MAD, relaxations and nudged elastic bands for a vacancy's hops (71 atoms, at least 2 paths, minima and saddles relaxed again with 287 atoms): 3.8 min on 16 vCPUs (AMD EPYC).", "The learned potential PET-MAD, finite-difference Hessian to precondition DFT's steps, 3 runs (71 atoms): 44 to 49 s each on 4 vCPUs (Intel Xeon), summing to 2.3 min.", "r²SCAN single point, 5 runs (71 atoms, 1 k-point, charged cell): 36 to 42 s each on 4 vCPUs (AMD EPYC), summing to 3.2 min.", "Together these used 82 vCPU-minutes."]}}